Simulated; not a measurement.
{"formula": "MgGa3", "space_group": "I4/mmm", "property": "orbital make-up of the electronic states", "method": {"name": "r²SCAN, with Löwdin's projections of the states", "program": "our DFT code", "known_error": "In our tests on 61 crystals, our DFT code and VASP agreed within 0.05 eV on a centre and 1 point on a share nine times in ten, but another choice of orbitals often changes a share by 10 to 60% of itself, and typically moves a centre by 0.1 eV, or by 0.3 for an early metal's d and 0.7 for a metal's p."}, "notes": ["Our DFT code projects the states on free atoms' orbitals, made orthogonal by Löwdin's method, and our own script averages over energy, so counts and shares are approximate.", "A shell's centre is the mean energy of the middle 80% of its filled states, over all its element's atoms, and its marks are the means around their 10% and 90% points. Its count includes its share of the bonds, so a formally empty shell has one too.", "Energies are from the Fermi level, and states are counted down to −17 eV. A shell may have gaps between its marks, so its centre is a mean and needn't be a level. Weight in a distant band can pull a mark far out, and the centre too.", "Densities of states are of both spins, and are converged to about 5%, except beside narrow peaks and in dips. Those at the Fermi level are averaged over about 0.1 eV, so beside a steep edge they take in its tail.", "The rest of the states lies in shells that aren't named, such as most elements' outer s, or in no orbital, as between the atoms. Most metals' empty p shells aren't projected on, so their neighbours' counts and shares take in part of that weight."], "caution": "The crystal's structure or ground state is in some doubt; see the notes after the results.", "values": {"filled_shells": {"Ga 4s": {"electrons_per_atom": 1.3, "centre_eV": -5.62, "lower_mark_eV": -9.8, "upper_mark_eV": -1.2}, "Ga 4p": {"electrons_per_atom": 2.2, "centre_eV": -3.92, "lower_mark_eV": -8.7, "upper_mark_eV": -0.7}}, "states_at_the_fermi_level_per_eV_per_atom": 0.33, "mean_states_per_eV_per_atom_in_ranges_from_the_fermi_level": {"−1.5 to 0 eV": 0.34, "−0.3 to 0 eV": 0.34, "0 to 0.3 eV": 0.31, "0 to 1.5 eV": 0.36}, "shares_at_the_fermi_level_percent": {"Ga 4p": 64, "Ga 4s": 26, "the rest": 10}, "states_at_the_fermi_level_per_eV_per_atom_of_its_element": {"Ga 4s": 0.11, "Ga 4p": 0.28}}, "structure": {"cell": {"a": 4.092, "c": 8.532}, "sites": [["Mg", "2a", 0, 0, 0], ["Ga", "2b", 0, 0, 0.5], ["Ga", "4d", 0, 0.5, 0.25]], "relaxed_in": "r²SCAN", "starting_structure": "a calculated one from the Alexandria database"}, "ground_state": {"method": "r²SCAN", "program": "our DFT code", "energy_above_hull_meV_per_atom": 90, "magnetic_order": "none"}, "notes_on_the_results": {"notes": ["Within 1.5 eV of the Fermi level the density of states, per eV and atom and averaged over about 0.1 eV, is highest (0.41) at +1.10 eV. Within 1.5 eV of the Fermi level it is lowest (0.31) at −1.10 eV.", "The remaining notes are on the crystal's structure and ground state.", "Another structure of this formula, one from the Materials Project in space group Pm-3m, lies 11 meV per atom below the crystal."]}, "run_times": {"this_property": ["Our DFT code, r²SCAN single point with density of states (4 atoms, 10×10×10 k-mesh, 18×18×18 k-mesh for the density of states): 50 s on 4 vCPUs (Intel Xeon)."]}}